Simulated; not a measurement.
{"formula": "Cu5Zn4Al", "space_group": "P4/mmm", "property": "relaxed structure and formation energy", "method": {"name": "r²SCAN", "program": "dft", "known_error": "On alloys and other crystals with few anions or none in our tests, it missed measured formation enthalpies by 0.05 eV per atom and volumes by 1.5% on average. Its competing phases and elements may have used any of our builds. Put on one zero, their energies agreed within 0.13 meV per atom in nine of ten, but about one magnetic run in fifty ended in another state."}, "notes": ["A learned potential took the relaxation's first steps, and DFT finished it. No distortion of lower symmetry was looked for, except any that an order of spins or orbitals brings, so the crystal may be unstable against one.", "The hull is built from a list of measured and predicted phases of these elements, in the same method. Most of those were relaxed by a learned potential and then loosely by DFT, which in a few left the potential's cell as it was.", "In our tests the cohesive energies of 22 transition metals missed by 0.4 eV per atom on average, and a compound carries its elements' errors in proportion.", "The states at the Fermi level are averaged over about 0.1 eV.", "A label such as Cu1 counts that element's sites, in the structure's order.", "The formation energy is relative to fcc Cu, hcp Zn and fcc Al.", "Our list of phases has no other structure of this formula, so none was compared."], "structure": {"cell": {"a": 2.927, "c": 14.605}, "sites": [["Cu", "1a", 0, 0, 0], ["Cu", "2g", 0, 0, 0.1991], ["Cu", "2g", 0, 0, 0.3993], ["Zn", "2h", 0.5, 0.5, 0.0994], ["Zn", "2h", 0.5, 0.5, 0.2981], ["Al", "1d", 0.5, 0.5, 0.5]], "relaxed_in": "r²SCAN", "before_relaxation": {"source": "a calculated one from the Alexandria database", "space_group": "P4/mmm", "cell": {"a": 2.947, "c": 15.061}, "sites": [["Cu", "1a", 0, 0, 0], ["Cu", "2g", 0, 0, 0.1979], ["Cu", "2g", 0, 0, 0.3993], ["Zn", "2h", 0.5, 0.5, 0.0988], ["Zn", "2h", 0.5, 0.5, 0.2964], ["Al", "1d", 0.5, 0.5, 0.5]]}}, "values": {"formation_energy_eV_per_atom": -0.139, "energy_above_hull_meV_per_atom": 20, "cohesive_energy_eV_per_atom": 3.03, "band_gap_eV": 0.0, "states_at_fermi_level_per_eV_per_atom": 0.22, "unenhanced_sommerfeld_coefficient_mJ_per_K2_per_mol_of_atoms": 0.52, "density_g_per_cm3": 8.04, "volume_Å3_per_atom": 12.52, "magnetic_order": "none", "dimensions_of_bonding": 3, "is_polar": false, "nearest_neighbours_Å": {"Cu–Zn": 2.52, "Cu–Al": 2.54}, "neighbours": {"Cu1": "8 Zn at 2.53 Å and 6 Cu (2 at 2.91 and 4 at 2.93 Å)", "Cu2": "8 Zn (4 at 2.52 and 4 at 2.53 Å) and 6 Cu (1 at 2.91, 1 at 2.92 and 4 at 2.93 Å)", "Cu3": "4 Al at 2.54 Å, 4 Zn at 2.54 Å and 6 Cu (1 at 2.92, 4 at 2.93 and 1 at 2.94 Å)", "Zn1": "8 Cu at 2.53 Å and 6 Zn (2 at 2.90 and 4 at 2.93 Å)", "Zn2": "8 Cu (4 at 2.52 and 4 at 2.54 Å), 5 Zn (1 at 2.90 and 4 at 2.93 Å) and 1 Al at 2.95 Å", "Al": "8 Cu at 2.54 Å, 4 Al at 2.93 Å and 2 Zn at 2.95 Å"}, "lowest_mixture_of_other_formulas": [{"formula": "Cu5Zn8", "space_group": "I-43m", "share_of_atoms": 0.65, "formation_energy_eV_per_atom": -0.126, "structure_is_from": "the Materials Project"}, {"formula": "Cu9Al4", "space_group": "P-43m", "share_of_atoms": 0.217, "formation_energy_eV_per_atom": -0.23, "structure_is_from": "the Materials Project"}, {"formula": "Cu3Al", "space_group": "Pmmn", "share_of_atoms": 0.133, "formation_energy_eV_per_atom": -0.199, "structure_is_from": "the Materials Project"}], "energy_above_that_mixture_meV_per_atom": 20}, "notes_on_the_results": {"notes": ["The relaxed crystal is itself among the listed phases, one from Alexandria.", "No lower state came from starting with parallel spins."]}, "run_times": {"relaxation_and_ground_state": ["The learned potential PET-MAD, first guess at the structure, which DFT may not use (10 atoms): 18 s on 4 vCPUs (AMD EPYC).", "r²SCAN single point, 5 runs (10 atoms): from 8 s (288 k-points, light settings) to 17 s (864 k-points) on 4 vCPUs (AMD EPYC), summing to 62 s.", "r²SCAN relaxation (10 atoms, 324 k-points, 8 steps): 23 s on 4 vCPUs (AMD EPYC).", "r²SCAN relaxation (10 atoms, 864 k-points, 7 steps): 16 s on 16 vCPUs (AMD EPYC).", "r²SCAN single point with band energies (10 atoms, 507 k-points, bands at 175 k-points): 8 s on 16 vCPUs (AMD EPYC).", "Together these used 13 vCPU-minutes."]}}